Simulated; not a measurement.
{"formula": "Sr2Rh3CuSb4", "space_group": "P-4m2", "property": "optical response and colour of a metal", "method": {"name": "r²SCAN", "program": "dft", "known_error": "In our tests on 21 metals, its reflectance near 633 nm missed the measured one by 4 percentage points in the median, but by 19 to 28 in copper, TiN and AuAl₂, and in an earlier test by 38 in VN."}, "notes": ["The spectrum is that of independent particles, without local fields or spin–orbit coupling. The free electrons' damping isn't calculated, but taken as 0.1 eV. The transitions between bands are smeared by 0.1 eV, and their lifetimes, which would smooth peaks and dips, are left out.", "A reflectance is a flat surface's at normal incidence, and the colour is that of its mirror reflection in daylight. They and ε are means over polarisations. The film is free-standing and has that mean ε, and the sunlight is AM1.5G. The sphere is far smaller than the wavelength, and a value for a range is a mean over photon energy.", "The lowest plasmon is taken as the first energy at which ε₁ rises through zero with an ε₂ under 2, or under 5 if that zero is sharp. The strongest peak of energy loss can lie far higher. Over 8 eV ε₁ often grazes zero, so the plasmon can be many eV wide, and another zero could have counted. Its energy hasn't been tested against measurement."], "values": {"unscreened_plasma_energy_of_free_electrons_eV": 4.39, "least_unscreened_plasma_energy_over_polarisations_eV": 3.27, "polarisation_of_plasmon_and_onset": "across c", "lowest_plasmon_eV": 14.46, "interband_onset_eV": null, "reflectance_percent": {"450 nm": 34, "550 nm": 44, "633 nm": 53, "650 nm": 56}, "permittivity_at_633_nm": {"ε1": -4.5, "ε2": 8.1}, "interband_ε2": {"0.5 eV": 55, "0.75 eV": 38, "1 eV": 25, "1.25 eV": 18, "1.5 eV": 14, "2 eV": 7.6, "3 eV": 6.0, "5 eV": 7.7}, "plasmonic_quality_−ε1/ε2_at_633_nm": 0.56, "colour_CIELAB": {"L*": 72, "a*": 5, "b*": 13, "C*": 14}, "sunlight_absorbed_by_an_opaque_piece_percent": 42, "daylight_through_a_10_nm_film_percent": 50, "width_of_hyperbolic_range_eV": 0.0, "absorption_of_a_small_sphere_in_water_um2_per_um3": {"400 to 700 nm": 29, "700 to 1350 nm": 7.5}, "mean_interband_ε2_from_800_to_2500_nm": 28}, "structure": {"cell": {"a": 4.619, "c": 10.424}, "sites": [["Sr", "2g", 0, 0.5, 0.2453], ["Rh", "1a", 0, 0, 0], ["Rh", "2g", 0, 0.5, 0.6199], ["Cu", "1b", 0.5, 0.5, 0], ["Sb", "1c", 0.5, 0.5, 0.5], ["Sb", "1d", 0, 0, 0.5], ["Sb", "2g", 0, 0.5, 0.8732]], "relaxed_in": "r²SCAN", "starting_structure": "a calculated one from the Alexandria database"}, "ground_state": {"method": "r²SCAN", "program": "dft", "energy_above_hull_meV_per_atom": 47, "magnetic_order": "none"}, "notes_on_the_results": {"notes": ["The free electrons' plasma energy is 4.39 eV (4.9 across c and 3.3 along c). The plasmon is given for light polarised across c, where the crystal conducts best. That polarisation's ε₁ first rises through zero at 2.37 eV, but with an ε₂ of 7.0 that is too damped to count as a plasmon. The lowest zero that is sharp, or has little loss, is the plasmon at 14.46 eV.", "Up to 8 eV, the mean ε₂ of the transitions between bands has a local peak of 9.0 at 5.4 eV. For light polarised across c, the ε₂ of the transitions between bands is already over 1 at 0.3 eV, the lowest energy that is looked at, so no onset is given. A clear window, in which it stays under 1 just above the plasmon, is looked for only where the plasmon lies under 5 eV.", "At 633 nm, by axis, ε is −3.1 + 8.1i across c and −7.4 + 8.1i along c. Depending on the polarisation, it reflects 48% across c and 63% along c, a contrast of 15 points.", "Between 0.5 and 5 eV, a small sphere of it in water absorbs with its most prominent peak at 2.36 eV, where its cross-section for each volume is 35 μm² per μm³ and ε is −2.6 + 5.4i for the polarisation that absorbs most. By 5 eV that cross-section has risen further, to 47. The sphere's plasmon needs ε₁ near −3.5 and a small ε₂.", "From 5.88 eV to 7.25 eV, ε₁ is negative for one polarisation and positive for another, and that is the widest of several such stretches. But to count as hyperbolic it has to be larger in size than ε₂ in both, and no such range is 0.05 eV wide. Within that stretch it comes nearest at 6.40 eV, where ε is −1.5 + 6.3i across c and 1.2 + 4.8i along c."]}, "run_times": {"this_property": ["r²SCAN single point with independent-particle optics (10 atoms, 294 k-points, 147-point k-mesh for the optics, 166 bands, k·p interpolation between the k-points): 1.7 min on 4 vCPUs (AMD EPYC)."]}}